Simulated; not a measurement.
{"material": "amorphous La₀.₆Ga₀.₄O₁.₅ on monolayer WS₂", "family": "amorphous insulators on monolayer channels", "design": {"channel": "WS2", "host": "La", "guest": "Ga", "share": 0.4, "nitrogen": 0}, "what": "one cell of amorphous La₀.₆Ga₀.₄O₁.₅", "formula": "Ga16La24O60", "method": "Quenched from the melt with the learned potential PET-MAD, which also gave the vibrations, and relaxed with its cell in r²SCAN (our DFT code). The gap with vibrations is from one snapshot, so its difference from the gap at rest is noisy. A gap is at Γ. It passes over one filled level for every 20 anions, and up to as many empty ones that are spread over fewer than ten atoms. The optical permittivity is from r²SCAN in VASP.", "check_against_measurements": {"summary": "This method failed its check, against 20 barriers for holes by photoemission on MoS₂ and WS₂ of one or more layers. A change of insulator was 1.31 eV off (root mean square), where 0.5 was allowed and predicting no change gives 1.28. The values were 1.0 eV off, and the worst, one each of TiO₂ and ZnO, 2.5 eV. Three changes of channel on silica were 0.95 eV off, against 0.57. Six conduction edges by internal photoemission were from 0.4 eV too low to 1.4 eV too high. These figures are from before hydrogen was tethered to the anions in the melt. The channel's gap, which the barrier for electrons subtracts, is unchecked, as are the density, the permittivity and the bonds.", "properties": {}}, "caveats": ["By our own rule, a cell is partly crystallised if its cations' strongest Bragg peak is over half a perfect crystal's. Glassy ones have 0.15 to 0.4 of it, and some lie between.", "The hybrid's gaps of these glasses can miss those of real films by about 2 eV either way. Silica's is 9.9 eV against a measured 8.9 (Afanas'ev and Stesmans, 2000)."], "quench_ps": 14.1, "partly_crystallised": false, "density_g_cm3": 5.564, "optical_permittivity_zz": 3.756, "gap_ev": {"r2scan": 3.613, "hse06": 4.618, "dielectric_dependent_pbe0": 5.498, "dielectric_dependent_pbe0_with_vibrations": 5.373}, "cations": {"Ga": {"anions_around": 4.062, "median_bond_angstrom": 1.853}, "La": {"anions_around": 6.375, "median_bond_angstrom": 2.478}}, "largest_force_left_ev_angstrom": 0.039, "structure_from_learned_potential": {"lattice_angstrom": [[11.693, 0.0, 0.0], [0.0, 11.693, 0.0], [0.0, 0.0, 11.693]], "sites_fractional": [["O", 0.2466, 0.2865, 0.3813], ["Ga", 0.975, 0.1305, 0.9665], ["La", 0.1488, 0.1863, 0.2377], ["Ga", 0.4258, 0.4687, 0.9366], ["O", 0.8044, 0.6049, 0.2429], ["O", 0.0331, 0.8376, 0.2308], ["O", 0.8691, 0.9136, 0.7758], ["Ga", 0.8849, 0.3484, 0.0661], ["Ga", 0.7305, 0.6032, 0.8489], ["La", 0.9519, 0.3779, 0.7423], ["O", 0.7636, 0.3643, 0.6836], ["O", 0.3046, 0.4954, 0.5493], ["Ga", 0.9425, 0.57, 0.9593], ["La", 0.2494, 0.9351, 0.7032], ["O", 0.5235, 0.2855, 0.68], ["O", 0.8786, 0.5765, 0.807], ["O", 0.9822, 0.7217, 0.9893], ["O", 0.353, 0.0897, 0.6034], ["La", 0.6208, 0.461, 0.6086], ["O", 0.8989, 0.7714, 0.5957], ["La", 0.4586, 0.1596, 0.124], ["Ga", 0.6769, 0.0548, 0.3546], ["O", 0.0539, 0.6824, 0.4297], ["O", 0.3012, 0.7326, 0.667], ["O", 0.385, 0.602, 0.8654], ["La", 0.6648, 0.278, 0.8442], ["O", 0.6242, 0.4765, 0.3774], ["La", 0.3135, 0.2536, 0.7187], ["O", 0.0099, 0.0845, 0.3458], ["Ga", 0.7383, 0.6827, 0.1187], ["O", 0.768, 0.1812, 0.4012], ["O", 0.0125, 0.2517, 0.0662], ["La", 0.0114, 0.6209, 0.2356], ["O", 0.9547, 0.2895, 0.5095], ["O", 0.8019, 0.9553, 0.3556], ["O", 0.3034, 0.3912, 0.8684], ["O", 0.838, 0.3465, 0.9173], ["Ga", 0.3236, 0.6144, 0.1697], ["O", 0.3426, 0.7691, 0.161], ["O", 0.596, 0.0326, 0.217], ["O", 0.973, 0.4802, 0.0837], ["La", 0.2851, 0.7005, 0.4744], ["La", 0.7114, 0.9453, 0.9267], ["O", 0.1727, 0.6113, 0.1173], ["La", 0.5292, 0.8327, 0.189], ["O", 0.6478, 0.7536, 0.3652], ["Ga", 0.4508, 0.9695, 0.9177], ["O", 0.4429, 0.931, 0.7643], ["O", 0.538, 0.8506, 0.9739], ["Ga", 0.5686, 0.7854, 0.495], ["O", 0.7084, 0.755, 0.8007], ["O", 0.0394, 0.5569, 0.6324], ["La", 0.4927, 0.7263, 0.7678], ["O", 0.5389, 0.3658, 0.9752], ["O", 0.77, 0.5831, 0.0014], ["O", 0.5485, 0.0954, 0.9294], ["O", 0.5419, 0.6551, 0.5798], ["O", 0.4334, 0.8334, 0.4274], ["O", 0.331, 0.9845, 0.0166], ["Ga", 0.9441, 0.6305, 0.5341], ["O", 0.308, 0.078, 0.243], ["O", 0.9299, 0.04, 0.5775], ["O", 0.7291, 0.0965, 0.7549], ["O", 0.3314, 0.5674, 0.32], ["O", 0.2586, 0.2259, 0.0621], ["La", 0.2303, 0.5443, 0.7389], ["La", 0.1738, 0.4183, 0.0271], ["La", 0.3544, 0.0184, 0.4187], ["La", 0.8267, 0.3733, 0.3637], ["O", 0.6454, 0.8803, 0.6006], ["Ga", 0.7734, 0.8292, 0.6726], ["La", 0.8878, 0.9651, 0.1849], ["O", 0.5866, 0.6483, 0.1488], ["Ga", 0.8817, 0.0664, 0.7247], ["O", 0.0804, 0.5126, 0.8777], ["Ga", 0.2253, 0.0968, 0.9762], ["O", 0.1493, 0.3495, 0.6779], ["O", 0.9746, 0.1581, 0.8116], ["Ga", 0.7085, 0.613, 0.3708], ["La", 0.603, 0.4479, 0.1484], ["O", 0.8107, 0.5606, 0.4865], ["La", 0.4079, 0.4026, 0.3875], ["O", 0.7735, 0.3396, 0.1724], ["O", 0.1599, 0.8327, 0.8562], ["O", 0.494, 0.3086, 0.2388], ["O", 0.2406, 0.1041, 0.8229], ["O", 0.6067, 0.5304, 0.7948], ["O", 0.01, 0.4362, 0.3201], ["La", 0.558, 0.0742, 0.6432], ["O", 0.7519, 0.8362, 0.1023], ["O", 0.841, 0.0653, 0.0141], ["O", 0.196, 0.8991, 0.5015], ["La", 0.1203, 0.4041, 0.4851], ["La", 0.1709, 0.8252, 0.0582], ["Ga", 0.9124, 0.1447, 0.4609], ["O", 0.0885, 0.0338, 0.0326], ["La", 0.0059, 0.8906, 0.4393], ["O", 0.3781, 0.4898, 0.0898], ["O", 0.5527, 0.0629, 0.4521], ["La", 0.0007, 0.7505, 0.7951]]}, "structure_after_r2scan": {"lattice_angstrom": [[11.628, -0.146, -0.019], [-0.146, 11.75, -0.095], [-0.019, -0.095, 11.819]], "sites_fractional": [["O", 0.2397, 0.2995, 0.3659], ["Ga", 0.9773, 0.1309, 0.9669], ["La", 0.1511, 0.18, 0.2332], ["Ga", 0.4271, 0.4717, 0.9391], ["O", 0.8057, 0.6165, 0.2425], ["O", 0.0355, 0.8384, 0.2283], ["O", 0.8686, 0.9172, 0.7743], ["Ga", 0.8852, 0.3469, 0.0669], ["Ga", 0.7327, 0.6006, 0.849], ["La", 0.9509, 0.3758, 0.7419], ["O", 0.7612, 0.3696, 0.6839], ["O", 0.305, 0.4958, 0.546], ["Ga", 0.9465, 0.5656, 0.9588], ["La", 0.2539, 0.9312, 0.7049], ["O", 0.5209, 0.2821, 0.683], ["O", 0.8811, 0.5736, 0.8077], ["O", 0.9866, 0.7185, 0.9888], ["O", 0.3542, 0.087, 0.601], ["La", 0.6177, 0.4623, 0.6098], ["O", 0.8981, 0.7704, 0.5973], ["La", 0.4606, 0.1562, 0.1284], ["Ga", 0.6783, 0.047, 0.3536], ["O", 0.05, 0.6873, 0.43], ["O", 0.3015, 0.7288, 0.6734], ["O", 0.386, 0.6033, 0.8704], ["La", 0.6604, 0.2814, 0.8436], ["O", 0.6232, 0.4793, 0.3711], ["La", 0.3127, 0.2514, 0.7171], ["O", 0.0123, 0.0852, 0.3492], ["Ga", 0.7431, 0.6841, 0.1141], ["O", 0.7694, 0.1757, 0.3974], ["O", 0.0142, 0.253, 0.0672], ["La", 0.0135, 0.6203, 0.2374], ["O", 0.9497, 0.2896, 0.5123], ["O", 0.8029, 0.9497, 0.3522], ["O", 0.3051, 0.3904, 0.8684], ["O", 0.8384, 0.344, 0.919], ["Ga", 0.321, 0.6195, 0.1671], ["O", 0.3443, 0.7732, 0.1565], ["O", 0.5956, 0.0279, 0.2173], ["O", 0.974, 0.48, 0.0844], ["La", 0.2733, 0.6976, 0.4814], ["La", 0.7131, 0.9498, 0.9239], ["O", 0.1715, 0.612, 0.1122], ["La", 0.5339, 0.8305, 0.1804], ["O", 0.6382, 0.7505, 0.3663], ["Ga", 0.4536, 0.9726, 0.9177], ["O", 0.4486, 0.9327, 0.7656], ["O", 0.5385, 0.8533, 0.9706], ["Ga", 0.5664, 0.7818, 0.4993], ["O", 0.7139, 0.7522, 0.802], ["O", 0.042, 0.558, 0.6284], ["La", 0.4947, 0.7259, 0.7714], ["O", 0.5396, 0.371, 0.9757], ["O", 0.7727, 0.5813, 1.0], ["O", 0.5533, 0.0983, 0.9358], ["O", 0.55, 0.6535, 0.587], ["O", 0.4261, 0.8278, 0.4467], ["O", 0.333, 0.9863, 0.0148], ["Ga", 0.9437, 0.6303, 0.5347], ["O", 0.3102, 0.0757, 0.2464], ["O", 0.9267, 0.0419, 0.5769], ["O", 0.7294, 0.0999, 0.7552], ["O", 0.3181, 0.5785, 0.3174], ["O", 0.2625, 0.2245, 0.0618], ["La", 0.2303, 0.5411, 0.7405], ["La", 0.1754, 0.4156, 0.0261], ["La", 0.3533, 0.0088, 0.4195], ["La", 0.8205, 0.372, 0.368], ["O", 0.6463, 0.8789, 0.6037], ["Ga", 0.7727, 0.8268, 0.6731], ["La", 0.8912, 0.9626, 0.1834], ["O", 0.5898, 0.6479, 0.1415], ["Ga", 0.8816, 0.0685, 0.7237], ["O", 0.0796, 0.503, 0.8777], ["Ga", 0.2281, 0.0959, 0.9744], ["O", 0.1502, 0.3495, 0.676], ["O", 0.9765, 0.1594, 0.814], ["Ga", 0.7088, 0.6165, 0.3695], ["La", 0.6075, 0.449, 0.1467], ["O", 0.8072, 0.5628, 0.4853], ["La", 0.4031, 0.4165, 0.3744], ["O", 0.7755, 0.3411, 0.1746], ["O", 0.1569, 0.8364, 0.8552], ["O", 0.4924, 0.3121, 0.2359], ["O", 0.2459, 0.1027, 0.8232], ["O", 0.6048, 0.529, 0.7958], ["O", 0.9991, 0.4454, 0.3307], ["La", 0.5596, 0.0722, 0.6401], ["O", 0.7542, 0.8369, 0.0954], ["O", 0.8439, 0.0645, 0.0174], ["O", 0.1906, 0.8966, 0.508], ["La", 0.1179, 0.4022, 0.4848], ["La", 0.1698, 0.8251, 0.0562], ["Ga", 0.9126, 0.144, 0.4608], ["O", 0.0896, 0.0348, 0.0318], ["La", 0.0018, 0.8911, 0.4408], ["O", 0.3779, 0.4935, 0.092], ["O", 0.5547, 0.0515, 0.4511], ["La", 0.9943, 0.7538, 0.7982]]}, "run_times": ["r²SCAN and HSE06 on the channel in our DFT code, 2 runs (3 to 12 atoms): 22 to 28 s each on 16 vCPUs (AMD EPYC, Intel Xeon).", "melt, quench and vibrations of the glass with PET-MAD, 6 runs (100 atoms): 925 to 2,149 s each on 4 vCPUs (AMD EPYC, Intel Xeon).", "r²SCAN relaxation of the glass in our DFT code, 6 runs (100 atoms): 144 to 600 s each on 16 vCPUs (AMD EPYC).", "levels of the glass in our DFT code, once with HSE06 and twice with dielectric-dependent PBE0, 6 runs (100 atoms): 343 to 1,923 s each on 16 vCPUs (AMD EPYC, Intel Xeon).", "melt and quench of the film with PET-MAD, 16 runs (122 atoms): 1,922 to 2,741 s each on 4 vCPUs (AMD EPYC).", "relaxation of the sheet on the film with PET-MAD and D3, 16 runs (158 atoms): 393 to 560 s each on 4 vCPUs (AMD EPYC).", "r²SCAN+rVV10 relaxation of the stack in our DFT code, 16 runs (158 atoms): 78 to 249 s each on 16 vCPUs (AMD EPYC, Intel Xeon)."]}